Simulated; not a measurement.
{"material": "amorphous Al₄₇Si₃₃Hf₂₀ oxide", "nominal_atomic_percent": {"Al": 17.0, "Hf": 7.23, "O": 63.83, "Si": 11.93}, "how_its_cells_were_made": "The learned potential PET-MAD-S 1.6 cooled 6 melts of about 100 atoms (starting temperature 3600 to 4400 K) at 80 to 97 K/ps, with its pressure corrected to DFT's, to 45% of their starting temperature, and then to 300 K in a few ps. VASP, in r²SCAN+rVV10 without spin, then relaxed each glass's atoms and volume at 0 K. Springs kept the hot anions from pairing. So fast a quench leaves more disorder than a real glass has, and the composition may really crystallise or unmix.", "cell": "Number 1 of 6. One cell's values scatter about the glass's.", "atoms_in_the_cell": {"Al": 16, "Hf": 7, "O": 62, "Si": 12}, "structure": {"method": "A learned potential's quench, last relaxed in r²SCAN+rVV10 by our DFT code.", "cubic_cell_side_angstrom": 10.561, "positions_angstrom": {"Al": [[5.19, 1.67, 7.02], [8.48, 7.97, 7.26], [4.58, 4.85, 6.93], [8.95, 9.54, 0.53], [8.21, 4.59, 1.48], [1.16, 6.39, 3.29], [3.14, 5.24, 10.05], [2.59, 4.17, 4.62], [6.8, 0.9, 4.25], [5.56, 1.61, 2.03], [2.01, 0.17, 7.05], [5.39, 5.57, 1.65], [5.67, 8.24, 6.61], [3.53, 2.67, 0.38], [0.43, 2.49, 5.54], [6.51, 8.38, 0.58]], "Hf": [[0.11, 4.05, 10.34], [8.81, 8.71, 3.57], [4.28, 10.55, 9.33], [3.65, 7.85, 1.22], [6.26, 3.37, 9.55], [3.07, 7.84, 7.93], [1.15, 0.37, 10.43]], "O": [[9.79, 8.49, 6.28], [6.57, 4.48, 0.85], [7.24, 9.24, 7.43], [1.31, 6.66, 6.85], [10.54, 2.26, 9.6], [2.82, 1.35, 10.01], [5.2, 1.73, 0.25], [5.35, 3.36, 7.64], [0.51, 7.65, 4.37], [9.34, 3.2, 1.26], [3.11, 0.35, 3.86], [1.22, 1.0, 5.79], [3.65, 0.89, 7.4], [6.45, 4.87, 5.37], [0.45, 4.84, 8.57], [1.91, 8.96, 6.46], [2.01, 3.98, 0.22], [8.74, 0.65, 8.19], [10.35, 9.11, 2.35], [7.17, 7.08, 6.41], [5.06, 4.89, 3.16], [1.45, 1.24, 1.74], [2.98, 4.95, 7.93], [6.26, 1.22, 5.83], [1.44, 7.1, 1.67], [6.98, 7.11, 10.05], [7.53, 9.74, 9.99], [4.76, 8.91, 8.01], [7.38, 4.84, 8.81], [9.08, 5.51, 0.18], [9.57, 0.6, 0.66], [7.67, 7.15, 3.97], [2.54, 9.58, 8.93], [2.52, 5.73, 4.03], [5.52, 0.1, 3.13], [1.42, 4.08, 6.03], [0.7, 0.42, 8.31], [1.94, 2.74, 3.91], [8.0, 4.59, 3.18], [4.21, 3.89, 5.37], [5.63, 7.3, 1.68], [7.89, 8.78, 1.7], [7.81, 2.26, 10.05], [4.9, 9.22, 0.21], [10.44, 5.26, 3.02], [2.86, 6.97, 9.68], [3.78, 2.25, 2.13], [3.68, 8.55, 3.03], [8.12, 10.33, 4.24], [4.59, 6.66, 6.9], [9.05, 5.4, 5.36], [6.02, 2.55, 3.67], [10.46, 8.84, 10.45], [4.97, 9.15, 5.24], [6.05, 0.83, 8.47], [2.12, 9.38, 0.92], [9.81, 3.0, 4.37], [10.02, 2.62, 7.03], [7.38, 1.43, 1.95], [3.76, 5.81, 1.06], [4.36, 3.96, 10.01], [9.06, 6.97, 8.51]], "Si": [[9.41, 4.48, 4.0], [8.1, 6.13, 9.48], [4.31, 9.76, 3.89], [5.56, 3.97, 4.31], [10.08, 1.55, 8.16], [0.78, 8.51, 1.25], [1.44, 5.06, 7.33], [8.5, 1.82, 0.88], [2.48, 1.55, 2.95], [0.71, 7.96, 5.94], [7.39, 10.45, 8.51], [7.57, 6.06, 5.17]]}}, "density": {"method": "The volume that VASP's r²SCAN+rVV10 gave after the learned potential's quench.", "known_error": "It was 4% from the measured density (root mean square) in 45 oxide glasses and dense films.", "g_per_cm3": 4.24}, "thermal_conductivity": {"method": "Calculated by the harmonic theory of Allen and Feldman, in r²SCAN+rVV10 without spin, by our plane-wave PAW DFT code. That relaxed the cell's atoms again at its volume, to 0.003 eV/Å, and found its force constants by perturbation theory, at 500 eV and Γ. They were interpolated to 4×4×4 wavevectors, with the long-ranged forces of the Born charges. A mode's diffusivity sums its couplings to the others by the heat flux, and we gave that sum's delta function a Gaussian's standard deviation of 1.5 meV, which is four spacings of the lower half of the modes. The modes have Bose–Einstein statistics, and the structure is frozen at every temperature. Anharmonicity, the long free paths of sound waves, any electrons' heat and a film's interfaces are left out.", "known_error": "It usually reads low, and it failed its check on films. For about 55 bulk oxide glasses at room temperature, it gave a median 0.8 of the measured value, and 0.65 to 1.1 for eight in ten. About a quarter of those were measured as diffusivities, which we multiplied by our own heat capacities. For 19 oxide and nitride films the median was 0.8 too, but that range was 0.5 to 1.6, and it predicted the changes between one laboratory's films no better than assuming none. In–Zn and In–Ga–Zn oxides read 0.45 to 0.75, and no oxide of Hf or Zr could be checked. Other temperatures are nearly unchecked, and the cold values can be much lower still, as Si₃N₄'s was at 100 K.", "at_300_k_w_per_m_k": 0.839, "along_x_y_and_z_at_300_k_w_per_m_k": [0.818, 0.848, 0.852], "by_temperature_w_per_m_k": {"100 K": 0.376, "150 K": 0.546, "200 K": 0.674, "250 K": 0.768, "300 K": 0.839, "400 K": 0.933, "500 K": 0.99, "600 K": 1.03}}, "dielectric_response": {"method": "Perturbation theory in r²SCAN+rVV10 by our DFT code, on a shifted 2×2×2 mesh, with the ions' part from the harmonic modes at Γ. One soft mode can dominate that part in a cell.", "known_error": "These weren't themselves checked against measurements. In 356 oxide cells both constants were a median 2% above those of a method in VASP, whose static constant erred by about 25% against measured oxides. That one was 1.6 to 1.8 times too high for five of nine films with much La or Zr, and only 0.4 to 0.6 of the four highest measured constants, those of Nb₂O₅, SrTa₂O₆, LaLuO₃ and a bismuth borate.", "electronic_dielectric_constant": 2.91, "static_dielectric_constant": 10.0, "mean_born_charges_e": {"Al": 2.83, "Hf": 4.41, "O": -1.87, "Si": 3.32}}, "run_times": ["r²SCAN+rVV10 relaxation, perturbation theory with a field and Allen–Feldman sums in our DFT code (97 atoms): 423 s on 16 vCPUs (AMD EPYC)."]}